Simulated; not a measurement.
{"formula": "Sr2FeWO6", "space_group": "P2_1/c", "property": "altermagnetism and spin splitting", "method": {"name": "r²SCAN+U (U = 2.5 eV on Fe and 3 eV on W)", "program": "dft", "known_error": "Its classing of a given order agreed with a second analysis for all 137 antiferromagnets in our tests, so it is as sure as the calculated order and structure."}, "notes": ["In the calculated order, spins are opposed in all of the Fe–Fe pairs at 5.61 Å and in none at 5.63 Å. The real crystal's pattern can be another.", "The values leave out spin–orbit coupling.", "The remaining notes are on the crystal's structure and ground state.", "In our tests on oxides, the gap in r²SCAN with a U missed measured ones by 0.5 eV on average, and was about as often too wide as too narrow.", "r²SCAN+U can choose the wrong magnetic order, or give one to a crystal that really has none."], "caution": "The crystal's structure or ground state is in some doubt; see the notes after the results.", "values": {"is_altermagnet": false, "largest_spin_moment_within_a_sphere_μB": 3.45, "best_other_order_less_best_altermagnet_meV_per_magnetic_atom": -5.5}, "measured": ["Measured: ordered moment 3.86 μB (for Fe, 10 K, neutron powder diffraction)."], "structure": {"cell": {"a": 5.695, "b": 5.674, "c": 9.721, "beta": 126.11}, "sites": [["Sr", "4e", 0.2533, 0.0246, 0.7488], ["Fe", "2a", 0, 0, 0], ["W", "2d", 0.5, 0, 0.5], ["O", "4e", 0.1982, 0.0058, 0.2584], ["O", "4e", 0.2718, 0.7102, 0.0318], ["O", "4e", 0.3219, 0.2367, 0.0298]], "relaxed_in": "r²SCAN+U (U = 2.5 eV on Fe and 3 eV on W)", "starting_structure": "a measured one from the Crystallography Open Database"}, "ground_state": {"method": "r²SCAN+U", "program": "dft", "energy_above_hull_meV_per_atom": 0, "magnetic_order": "antiferromagnetic"}, "notes_on_the_results": {"notes": ["It isn't an altermagnet, since a translation takes one spin's atoms to the other's, which makes the two spins' bands the same at every k-point. Of the orders that were searched, the best altermagnet lies 5.5 meV per Fe higher. That compares the best order of each sort on the structure and k-points of the search's rougher runs, and so leaves out what each gains by relaxing.", "The remaining notes are on the crystal's structure and ground state.", "The lowest calculated mixture of competing phases rests on the fitted energy of Fe, with which that metal's compounds are usually off by 0.1 eV for each of its atoms, and seldom by over 0.3. Alloys and other metal-rich compounds of Fe are left out in r²SCAN+U, and one of them might lower the mixture."]}}